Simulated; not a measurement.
{"formula": "Cs3In2Br9", "space_group": "P6_3/mmc", "property": "orbital make-up of the electronic states", "method": {"name": "r²SCAN+rVV10, with Löwdin's projections of the states", "program": "our DFT code", "known_error": "In our tests on 61 crystals, our DFT code and VASP agreed within 0.05 eV on a centre and 1 point on a share nine times in ten, but another choice of orbitals often changes a share by 10 to 60% of itself, and typically moves a centre by 0.1 eV, or by 0.3 for an early metal's d and 0.7 for a metal's p."}, "notes": ["Our DFT code projects the states on free atoms' orbitals, made orthogonal by Löwdin's method, and our own script averages over energy, so counts and shares are approximate.", "A shell's centre is the mean energy of the middle 80% of its filled states, over all its element's atoms, and its marks are the means around their 10% and 90% points. Its count includes its share of the bonds, so a formally empty shell has one too.", "Energies are from the valence-band top, and states are counted down to −17 eV. A shell may have gaps between its marks, so its centre is a mean and needn't be a level. Weight in a distant band can pull a mark far out, and the centre too.", "The shares of the highest filled and the lowest empty state are means over any states that are degenerate with them. Those within 0.3 eV can differ, since a flatter band nearby can outweigh that state.", "The rest of the states lies in shells that aren't named, such as most elements' outer s, or in no orbital, as between the atoms. Most metals' empty p shells aren't projected on, so their neighbours' counts and shares take in part of that weight.", "The empty d shell of Cs isn't projected on, so the other atoms' shares take in part of that weight.", "These states are calculated without spin–orbit coupling, which would split Br 4p, Cs 5p and In 5p.", "The remaining notes are on the crystal's structure and ground state.", "The gap of a halide in r²SCAN+rVV10 is typically 25 to 35% too narrow, by our tests."], "structure": {"cell": {"a": 7.658, "c": 19.155}, "sites": [["Cs", "2b", 0, 0, 0.25], ["Cs", "4f", "1/3", "2/3", 0.0768], ["In", "4f", "1/3", "2/3", 0.6528], ["Br", "6h", 0.5073, 0.0146, 0.25], ["Br", "12k", 0.1645, 0.329, 0.5853]], "relaxed_in": "r²SCAN+rVV10", "starting_structure": "a calculated one from the Materials Cloud three-dimensional crystals database, as copied in the data set Massive Atomic Diversity"}, "values": {"filled_shells": {"Cs 5p": {"electrons_per_atom": 6.0, "centre_eV": -6.53, "lower_mark_eV": -6.6, "upper_mark_eV": -6.4}, "In 5s": {"electrons_per_atom": 0.9, "centre_eV": -5.47, "lower_mark_eV": -13.1, "upper_mark_eV": -4.5}, "In 5p": {"electrons_per_atom": 1.5, "centre_eV": null, "lower_mark_eV": null, "upper_mark_eV": -1.9}, "Br 4p": {"electrons_per_atom": 5.5, "centre_eV": -1.21, "lower_mark_eV": -3.1, "upper_mark_eV": -0.3}}, "shares_within_0.3_eV_of_the_valence_band_top_percent": {"Br 4p": 99, "the rest": 1}, "shares_within_0.3_eV_of_the_conduction_band_bottom_percent": {"In 5s": 50, "Br 4p": 38, "In 5p": 2, "the rest": 10}, "shares_of_the_highest_filled_state_percent": {"Br 4p": 100}, "shares_of_the_lowest_empty_state_percent": {"In 5s": 52, "Br 4p": 38, "In 5p": 1, "the rest": 8}}, "ground_state": {"method": "r²SCAN+rVV10", "program": "our DFT code", "energy_above_hull_meV_per_atom": 0, "magnetic_order": "none"}, "notes_on_the_results": {"notes": ["Part of In 5p lies far down, among the s bands, which pull its lower mark down to −13.9 eV, and can pull its centre too, which comes out at −6.13 eV, so neither is given as a value.", "The highest energy at which Cs 5p holds most of the states is −6.42 eV, and the next band begins 1.35 eV above that."]}, "run_times": {"this_property": ["Our DFT code, r²SCAN+rVV10 single point with density of states (28 atoms, 48 k-points, 243-point k-mesh for the density of states): 54 s on 16 vCPUs (AMD EPYC)."]}}